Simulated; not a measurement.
{"formula": "Ti2VSn", "space_group": "Ama2", "property": "Mössbauer parameters", "of": {"nucleus": "119Sn"}, "method": {"name": "r²SCAN", "program": "dft", "known_error": "In our tests its isomer shifts missed 27 measured ones by 0.12 mm/s on average, and its splittings were typically a quarter off, and too large for tin(II)."}, "notes": ["The parameters are for atoms at rest. Velocities are for the γ ray of 23.87 keV. The splitting has the sign of eQVzz, for the excited level's tabulated quadrupole moment Q of −132 mb (Stone, IAEA, INDC(NDS)-0833, 2021).", "The hyperfine field rests on the calculated magnetic order, leaves out its orbital and dipolar parts, and isn't given as a value. At Sb in Pd₂MnSb it was 15% too large (Phys. Rev. C 13, OSTI 7362589).", "The isomer shift is against CaSnO₃ or SnO₂, from the density at the nucleus by a straight line that is fitted to the measured shifts of 27 sites. How well it ranks similar crystals hasn't been tested.", "Spin–orbit coupling is left out, which can move the gradients at and beside Sn. In our tests it moved some heavy elements' by next to nothing, and Bi's in Bi₂Se₃ by over half.", "The gradients are those of the magnetic state, whose order, uneven filling of the orbitals or slight distortion can give a site a gradient or an asymmetry that the structure's symmetry forbids.", "The remaining notes are on the crystal's structure and ground state.", "r²SCAN can give a metal moments that are too large, or that the real one lacks, and can choose the wrong order."], "structure": {"cell": {"a": 5.074, "b": 7.387, "c": 7.401}, "sites": [["Ti", "4a", 0, 0, 0], ["Ti", "4b", 0.25, 0.1235, 0.3745], ["V", "4b", 0.25, 0.3785, 0.1166], ["Sn", "4b", 0.25, 0.2466, 0.7479]], "relaxed_in": "r²SCAN", "starting_structure": "a calculated one from the Open Quantum Materials Database"}, "values": {"sites": {"Sn": {"isomer_shift_mm_per_s": 1.48, "quadrupole_splitting_mm_per_s": -0.22, "Vzz_1e21_V_per_m2": 2.67, "asymmetry": 0.05, "Vzz_axis": "at 62° to its shortest bond (to Ti)", "contact_hyperfine_field_T": null}}}, "ground_state": {"method": "r²SCAN", "program": "dft", "energy_above_hull_meV_per_atom": 66, "magnetic_order": "antiferromagnetic"}, "notes_on_the_results": {"notes": ["At Sn the calculation gives a contact hyperfine field of size 1.5 T.", "By Löwdin's projections, Sn's valence shell holds 1.36 s and 3.47 p electrons, of which the p orbital along the axis of Vzz holds 1.14 electrons, and the two across it 1.16 each on average. These counts move charge from anions to cations, so they compare only between sites with like neighbours, and to about 0.03 electron. In our tests an imbalance of under 0.2 electron followed the gradient poorly. In a few test crystals an s electron was worth about +3.6 mm/s of shift, and a p electron −0.4."]}, "run_times": {"this_property": ["r²SCAN single point with electric field gradients, 2 runs (16 atoms, spin-polarised): 56 s (350 k-points) and 1.9 min (648 k-points) on 16 vCPUs (Intel Xeon).", "r²SCAN single point (16 atoms, 350 k-points, spin-polarised): 64 s on 16 vCPUs (Intel Xeon).", "Together these used 62 vCPU-minutes."]}}